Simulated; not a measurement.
{"formula": "Ti3Ni2Pd2As4", "space_group": "Pm", "property": "electric field gradients and quadrupole couplings", "method": {"name": "r²SCAN", "program": "our DFT code", "known_error": "In our tests on 74 crystals, 83 quadrupole couplings of various elements lay typically 10% from the measured ones, and within 25% four times in five, though small ones can be far off."}, "notes": ["The gradients are for atoms at rest. Vzz is the tensor's principal value of largest size. A coupling is the size of eQVzz/h, for the isotope's tabulated quadrupole moment Q (Stone, IAEA, INDC(NDS)-0833, 2021). A site's number counts its element's sites in the structure's order."], "caution": "Some of these results are doubtful; see the notes after them.", "structure": {"cell": {"a": 6.232, "b": 3.731, "c": 7.355, "beta": 91.59}, "sites": [["Ti", "1a", 0, 0, 0], ["Ti", "1a", 0.4977, 0, 0.1327], ["Ti", "1b", 0.5713, 0.5, 0.4969], ["Ni", "1a", 0.8957, 0, 0.3703], ["Ni", "1b", 0.1753, 0.5, 0.2573], ["Pd", "1a", 0.3966, 0, 0.7464], ["Pd", "1b", 0.6859, 0.5, 0.8749], ["As", "1a", 0.277, 0, 0.4265], ["As", "1a", 0.825, 0, 0.6772], ["As", "1b", 0.2708, 0.5, 0.9498], ["As", "1b", 0.7931, 0.5, 0.2021]], "relaxed_in": "r²SCAN", "starting_structure": "a calculated one from the Open Quantum Materials Database"}, "values": {"sites": {"Ti1": {"Vzz_1e21_V_per_m2": -0.9, "asymmetry": 0.14, "isotope": "49Ti", "quadrupole_coupling_size_MHz": 5.36, "highest_NQR_line_MHz": 1.15}, "Ti2": {"Vzz_1e21_V_per_m2": -1.55, "asymmetry": 0.5, "isotope": "49Ti", "quadrupole_coupling_size_MHz": 9.23, "highest_NQR_line_MHz": 1.93}, "Ti3": {"Vzz_1e21_V_per_m2": -2.73, "asymmetry": 0.67, "isotope": "49Ti", "quadrupole_coupling_size_MHz": 16.3, "highest_NQR_line_MHz": 3.33}, "Ni1": {"Vzz_1e21_V_per_m2": -1.29, "asymmetry": 0.21, "isotope": "61Ni", "quadrupole_coupling_size_MHz": 5.06, "highest_NQR_line_MHz": 2.55}, "Ni2": {"Vzz_1e21_V_per_m2": 0.37, "asymmetry": 0.76, "isotope": "61Ni", "quadrupole_coupling_size_MHz": 1.44, "highest_NQR_line_MHz": 0.788}, "Pd1": {"Vzz_1e21_V_per_m2": null}, "Pd2": {"Vzz_1e21_V_per_m2": null}, "As1": {"Vzz_1e21_V_per_m2": 2.13, "asymmetry": 0.45, "Vzz_axis": "along a (towards a neighbouring Ni)", "isotope": "75As", "quadrupole_coupling_size_MHz": 16.0, "highest_NQR_line_MHz": 8.28}, "As2": {"Vzz_1e21_V_per_m2": -13.8, "asymmetry": 0.79, "Vzz_axis": "towards a neighbouring Ti", "isotope": "75As", "quadrupole_coupling_size_MHz": 104, "highest_NQR_line_MHz": 57.2}, "As3": {"Vzz_1e21_V_per_m2": 9.11, "asymmetry": 0.09, "Vzz_axis": "towards a neighbouring Ni", "isotope": "75As", "quadrupole_coupling_size_MHz": 68.5, "highest_NQR_line_MHz": 34.3}, "As4": {"Vzz_1e21_V_per_m2": 3.19, "asymmetry": 0.2, "Vzz_axis": "at 54° to its shortest bond (to Ni)", "isotope": "75As", "quadrupole_coupling_size_MHz": 24.0, "highest_NQR_line_MHz": 12.1}}}, "ground_state": {"method": "r²SCAN", "program": "our DFT code", "energy_above_hull_meV_per_atom": 12, "magnetic_order": "none"}, "notes_on_the_results": {"notes": ["In 10²¹ V/m², Vzz comes out as −4.21 (asymmetry 0.09) at Pd1 and +2.19 (asymmetry 0.06) at Pd2. That isn't given as a value, since it's what is left of large parts that cancel, on which our codes have disagreed.", "By Löwdin's projections, As2's p orbital along the axis of Vzz holds 1.36 electrons, and the two across it 1.21 each on average; As3's p orbital along the axis of Vzz holds 1.25 electrons, and the two across it 1.32 each on average; As4's p orbital along the axis of Vzz holds 1.32 electrons, and the two across it 1.34 each on average. These counts move charge from anions to cations, so they compare only between sites with like neighbours, and to about 0.03 electron. In our tests an imbalance of under 0.2 electron followed the gradient poorly.", "The gradient at Ni1 and Ni2 is less sure than the known error says. In our repeats of gradients over 0.3 × 10²¹ V/m² that passed our other checks, our DFT code's and VASP's sizes differed by over a quarter at 17 of 48 sites of Ni and 12 of 44 of Ir, against 4% of all others.", "At Ti1, Ti2, Ti3, Ni1 and Ni2, a coarser mesh of k-points may change the gradient by up to a quarter, or by 0.04 × 10²¹ V/m² where it is small.", "The remaining notes are on the crystal's structure and ground state.", "The crystal lies 12 meV per atom above another structure of this formula, one from OQMD in space group Pm too but with its atoms arranged differently."]}, "run_times": {"this_property": ["Our DFT code, r²SCAN single point with electric field gradients, 2 runs (11 atoms): 28 s (1,080 k-points) and 33 s (512 k-points) on 16 vCPUs.", "Our DFT code, r²SCAN single point (11 atoms, 512 k-points): 47 s on 16 vCPUs (Intel Xeon).", "Together these used 29 vCPU-minutes."]}}